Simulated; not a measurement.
{"formula": "Sc6CoRh2", "space_group": "Fmmm", "property": "Bader charges", "method": {"name": "r²SCAN, with Bader's analysis of an all-electron density by linearised augmented plane waves (LAPW), on the structure that was relaxed by PAW", "program": "The DFT code, after a first analysis in the DFT code", "known_error": "LAPW is used since a first analysis by PAW showed a very flat density between the atoms. There a small change of the density can create, remove or multiply the electrons outside the atoms, and the DFT code warns that even a small error or strain can change an atom's charge by over 1 e. We give no figure for LAPW's own error, and these values are for one functional, one volume and one k-mesh, and for its default basis. A larger basis can still change or remove a faint maximum."}, "notes": ["A Bader charge is not an oxidation state: in a salt it's usually smaller, and in an alloy it also counts how the atoms share the space.", "Our own script averages the atoms' charges, and gives any maximum of the density on a bond between two like atoms of a non-metal or metalloid to those atoms.", "Electrons between the atoms, as in an electride, count as an atom's unless the density has a maximum there.", "The remaining notes are on the crystal's structure and ground state.", "r²SCAN puts the magnetic metals Cr, Fe and Co too low in energy beside many of their compounds, so one that has been made can seem unstable, most of all where that element is among its competing phases.", "r²SCAN can give a metal moments that are too large, or that the real one lacks, and can choose the wrong order."], "structure": {"cell": {"a": 4.57, "b": 11.202, "c": 13.731}, "sites": [["Sc", "8h", 0, 0.3614, 0], ["Sc", "16m", 0, 0.1385, 0.1655], ["Co", "4a", 0, 0, 0], ["Rh", "8i", 0, 0, 0.3334]], "relaxed_in": "r²SCAN", "starting_structure": "a calculated one from the Alexandria database"}, "values": {"mean_charges_e": {"Sc": 1.16, "Co": -1.97, "Rh": -2.5}, "mean_basin_volumes_Å3": {"Sc": 14.7, "Co": 26.5, "Rh": 30.5}}, "ground_state": {"method": "r²SCAN", "program": "dft", "energy_above_hull_meV_per_atom": 45, "magnetic_order": "ferromagnetic"}, "notes_on_the_results": {"notes": ["LAPW finds under 0.02 electrons per formula unit in maxima of the density that belong to no atom, but a small change of the density could enlarge them.", "A run by PAW on the same build, with a cutoff of 700 eV, has no electrons outside the atoms, and the same charges within 0.01 e.", "The LAPW run was spin-polarised, and its cell of 9 atoms ended with an absolute magnetisation of 4.84 μB, for the first analysis's 4.82."]}, "run_times": {"this_property": ["r²SCAN single point with Bader charges (9 atoms, 648 k-points, spin-polarised): 72 s on 16 vCPUs (Intel Xeon).", "r²SCAN all-electron LAPW single point with Bader charges (9 atoms, 648 k-points, spin-polarised): 11 min on 4 vCPUs (Intel Xeon).", "r²SCAN single point with Bader charges (9 atoms, 648 k-points, spin-polarised, 700 eV cutoff): 2.2 min on 4 vCPUs (Intel Xeon).", "Together these used 72 vCPU-minutes."]}}